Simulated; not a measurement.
{"formula": "Cs3Sc3TiS8", "space_group": "R-3m", "property": "orbital make-up of the electronic states", "method": {"name": "r²SCAN+rVV10, with Löwdin's projections of the states", "program": "our DFT code", "known_error": "In our tests on 61 crystals, our DFT code and VASP agreed within 0.05 eV on a centre and 1 point on a share nine times in ten, but another choice of orbitals often changes a share by 10 to 60% of itself, and typically moves a centre by 0.1 eV, or by 0.3 for an early metal's d and 0.7 for a metal's p."}, "notes": ["Our DFT code projects the states on free atoms' orbitals, made orthogonal by Löwdin's method, and our own script averages over energy, so counts and shares are approximate.", "A shell's centre is the mean energy of the middle 80% of its filled states, over all its element's atoms, and its marks are the means around their 10% and 90% points. Its count includes its share of the bonds, so a formally empty shell has one too.", "Energies are from the valence-band top, and states are counted down to −17 eV. A shell may have gaps between its marks, so its centre is a mean and needn't be a level. Weight in a distant band can pull a mark far out, and the centre too.", "The shares of the highest filled and the lowest empty state are means over any states that are degenerate with them. Those within 0.3 eV can differ, since a flatter band nearby can outweigh that state.", "The rest of the states lies in shells that aren't named, such as most elements' outer s, or in no orbital, as between the atoms. Most metals' empty p shells aren't projected on, so their neighbours' counts and shares take in part of that weight.", "The empty d shell of Cs isn't projected on, so the other atoms' shares take in part of that weight.", "The d shell of Sc is wide enough to take in part of the neighbours' states, so its weight in the filled states can be too high.", "These states are calculated without spin–orbit coupling, which would split Cs 5p.", "The remaining notes are on the crystal's structure and ground state.", "The gap in r²SCAN+rVV10 is typically 20 to 30% too narrow, by our tests."], "structure": {"cell": {"a": 7.478, "c": 24.234}, "sites": [["Cs", "9d", 0.5, 0, 0.5], ["Sc", "9e", 0.5, 0, 0], ["Ti", "3a", 0, 0, 0], ["S", "6c", 0, 0, 0.2755], ["S", "18h", 0.1598, 0.8402, 0.0566]], "relaxed_in": "r²SCAN+rVV10", "starting_structure": "a calculated one from the Alexandria database"}, "values": {"filled_shells": {"Cs 5p": {"electrons_per_atom": 6.0, "centre_eV": -8.44, "lower_mark_eV": -9.3, "upper_mark_eV": -7.8}, "Sc 3d": {"electrons_per_atom": 1.6, "centre_eV": null, "lower_mark_eV": null, "upper_mark_eV": -1.2}, "Ti 3d": {"electrons_per_atom": 2.5, "centre_eV": null, "lower_mark_eV": null, "upper_mark_eV": -1.6}, "S 3p": {"electrons_per_atom": 4.9, "centre_eV": -2.03, "lower_mark_eV": -3.4, "upper_mark_eV": -0.7}}, "shares_within_0.3_eV_of_the_valence_band_top_percent": {"S 3p": 94, "Sc 3d": 3, "Ti 3d": 1, "the rest": 2}, "shares_within_0.3_eV_of_the_conduction_band_bottom_percent": {"Ti 3d": 73, "Sc 3d": 10, "S 3p": 10, "the rest": 6}, "shares_of_the_highest_filled_state_percent": {"S 3p": 99, "the rest": 1}, "shares_of_the_lowest_empty_state_percent": {"Ti 3d": 62, "Sc 3d": 18, "S 3p": 7, "the rest": 13}}, "ground_state": {"method": "r²SCAN+rVV10", "program": "our DFT code", "energy_above_hull_meV_per_atom": 47, "magnetic_order": "none"}, "notes_on_the_results": {"notes": ["Part of Sc 3d lies far down, among the s bands, which pull its lower mark down to −9.2 eV, and can pull its centre too, which comes out at −2.59 eV, so neither is given as a value.", "Part of Ti 3d lies far down, among the s bands, which pull its lower mark down to −6.8 eV, and can pull its centre too, which comes out at −2.60 eV, so neither is given as a value.", "The highest energy at which Cs 5p holds most of the states is −7.72 eV, and the next band begins 3.65 eV above that."]}, "run_times": {"this_property": ["Our DFT code, r²SCAN+rVV10 single point with density of states (15 atoms, 4×4×4 k-mesh, 9×9×9 k-mesh for the density of states): 39 s on 16 vCPUs (Intel Xeon)."]}}